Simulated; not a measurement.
{"formula": "BaAg(SeO4)2", "space_group": "P-1", "property": "relaxed structure and formation energy", "method": {"name": "r²SCAN", "program": "dft", "known_error": "On oxides and halides in our tests, it missed measured formation enthalpies by 0.07 eV per atom and volumes by 1% on average. Its competing phases and elements may have used any of our builds. Put on one zero, their energies agreed within 0.13 meV per atom in nine of ten, but about one magnetic run in fifty ended in another state."}, "notes": ["A learned potential took the relaxation's first steps, and DFT finished it. No distortion of lower symmetry was looked for, except any that an order of spins or orbitals brings, so the crystal may be unstable against one.", "The hull is built from a list of measured and predicted phases of these elements, in the same method. Most of those were relaxed by a learned potential and then loosely by DFT, which in a few left the potential's cell as it was.", "In our tests the cohesive energies of 22 transition metals missed by 0.4 eV per atom on average, and a compound carries its elements' errors in proportion.", "A label such as O1 counts that element's sites, in the structure's order.", "The formation energy is relative to fcc Ag, bcc Ba, trigonal Se and O₂ molecules.", "Our list of phases has no other structure of this formula, so none was compared.", "Its gap is called direct or indirect in the zone of the magnetic cell, which is twice as large as the crystal's primitive cell and folds its bands.", "r²SCAN can choose the wrong magnetic order, or give one to a crystal that really has none."], "caution": "Some of these results are doubtful; see the notes after them.", "values": {"formation_energy_eV_per_atom": -1.139, "energy_above_hull_meV_per_atom": 46, "cohesive_energy_eV_per_atom": 3.86, "band_gap_eV": 0.87, "gap_is_direct": false, "least_direct_gap_eV": 1.0, "density_g_per_cm3": 4.99, "volume_Å3_per_atom": 14.72, "magnetic_order": "antiferromagnetic", "kind_of_order_is_decided_in_this_method": false, "net_moment_μB_per_formula_unit": 0.0, "dimensions_of_bonding": 3, "is_polar": false, "nearest_neighbours_Å": {"Se–O": 1.63, "Ag–O": 2.18, "Ba–O": 2.91}, "neighbours": {"Ag": "6 O (4 at 2.18 and 2 at 2.59 Å) [AgO₆ octahedron, uneven bonds, angles 85 to 95°]", "Ba": "12 O at 2.91 to 3.13 Å [BaO₁₂ cuboctahedron]", "Se": "4 O at 1.63 to 1.67 Å [SeO₄ tetrahedron, angles 105 to 112°]", "O1 and O2": "1 Se at 1.66 to 1.67 Å, 1 Ag at 2.18 Å (Se–O–Ag 120 to 127°) and 1 Ba at 2.99 to 3.13 Å", "O3": "1 Se at 1.65 Å and 3 Ba (1 at 2.97, 1 at 2.98 and 1 at 3.03 Å)", "O4": "1 Se at 1.63 Å, 1 Ag at 2.59 Å (Se–O–Ag 123°) and 1 Ba at 2.91 Å"}, "shortest_distances_of_other_pairs_Å": {"Ba–Se": 3.49}, "lowest_mixture_of_other_formulas": [{"formula": "BaSeO4", "space_group": "Pnma", "share_of_atoms": 0.5, "formation_energy_eV_per_atom": -1.875, "structure_is_from": "the Materials Project"}, {"formula": "Ag2SeO4", "space_group": "Fddd", "share_of_atoms": 0.292, "formation_energy_eV_per_atom": -0.54, "structure_is_from": "the Materials Project"}, {"formula": "SeO2", "space_group": "P4_2/mbc", "share_of_atoms": 0.125, "formation_energy_eV_per_atom": -0.705, "structure_is_from": "the Materials Project"}, {"formula": "O2", "space_group": "C2/m", "share_of_atoms": 0.083, "formation_energy_eV_per_atom": -0.028, "structure_is_from": "the Materials Project"}], "energy_above_that_mixture_meV_per_atom": 46}, "structure": {"cell": {"a": 5.097, "b": 5.126, "c": 8.134, "alpha": 87.09, "beta": 72.43, "gamma": 61.32}, "sites": [["Ag", "1a", 0, 0, 0], ["Ba", "1g", 0, 0.5, 0.5], ["Se", "2i", 0.4825, 0.7684, 0.2409], ["O", "2i", 0.1607, 0.2617, 0.8198], ["O", "2i", 0.2298, 0.0632, 0.1695], ["O", "2i", 0.354, 0.8341, 0.4548], ["O", "2i", 0.4935, 0.4593, 0.1896]], "relaxed_in": "r²SCAN", "before_relaxation": {"source": "a calculated one from the Alexandria database", "space_group": "R-3", "cell": {"a": 5.235, "c": 23.52}, "sites": [["Ag", "3a", 0, 0, 0], ["Ba", "3b", 0, 0, 0.5], ["Se", "6c", 0, 0, 0.2535], ["O", "6c", 0, 0, 0.1819], ["O", "18f", 0.0163, 0.316, 0.2738]]}}, "notes_on_the_results": {"notes": ["The lowest orders that were compared lie within 1 meV per magnetic atom of each other, so in this method the crystal would order only below about 10 K, if at all, unless other pairs of spins couple more strongly.", "The crystal's relaxation began in space group R-3 with 12 atoms in the primitive cell, and didn't keep that symmetry.", "Through its 6 O, Ag shares corners with 6 Ba and 6 Se. Through its 12 O, Ba shares edges with 6 Ba and 6 Se, and corners with 6 Ag. Through its 4 O, Se shares edges with 3 Ba, and corners with 3 Ag.", "The magnetic order is undecided, since the lowest states are too close to rank with confidence.", "The starting structure's symmetry leaves electrons in a partly filled degenerate level, so strains that split it were tried too, and led to this state.", "Without a U, the gap in r²SCAN of a compound with moments on an open d shell can be several times too narrow."]}, "run_times": {"relaxation_and_ground_state": ["The learned potential PET-MAD, first guess at the structure, which DFT may not use (12 atoms): 18 s on 4 vCPUs (AMD EPYC).", "r²SCAN single point, 3 runs (12 atoms): from 9 s (196 k-points, light settings) to 10 s (108 k-points, spin-polarised, light settings) on 4 vCPUs (AMD EPYC), summing to 29 s.", "r²SCAN single point, 21 runs (spin-polarised): from 7 s (12 atoms, 196 k-points, light settings) to 49 s (48 atoms, 64 k-points, light settings) on 16 vCPUs (AMD EPYC), summing to 5.1 min.", "r²SCAN relaxation, 2 runs (12 atoms, spin-polarised): 14 s (196 k-points, 5 steps) and 65 s (224 k-points, 15 steps) on 16 vCPUs (AMD EPYC).", "r²SCAN single point with band energies, 2 runs (24 atoms, 120 k-points, spin-polarised): 38 s (bands at 60 k-points) and 57 s (bands at 212 k-points) on 16 vCPUs (AMD EPYC).", "Together these used 2.2 vCPU-hours."]}}